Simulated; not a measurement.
{"step": "CH2CCHNH* → CH2CCHN* + H*", "face": "θ-CuAl₂(101)", "about": "Part of a network of reactions for the thermal atomic layer deposition of CuAl2 on itself. The slab was cut from the crystal at rev-vdW-DF2's lattice (a = 6.044, c = 4.870 Å), and is 6.3 Å thick, with its lowest 42% of atoms held and Al and Cu outermost. In rev-vdW-DF2 its surface energy is 20% above that of the lowest face that was tried, (001), at chemical potentials midway between those of the film's equilibria with its two neighbouring solids. In rev-vdW-DF2's tests of this slab with Cl, CO and an adatom, a finer k-mesh than the energies' moved an energy of adsorption by up to 0.03 eV (2.5%), a wider cell (where the site was the same) by 0.01 eV (1.1%), and more held layers by 0.11 eV (10.4%), where the percentages are of those energies' mean size. By rev-vdW-DF2's static energies this ending would take up more Al even at the film's Al-poor limit, so a lone fragment here binds to a face that would probably be partly covered. The film is taken to be this form of the crystal, though it may grow in another, or be amorphous.", "method": "Plane-wave PAW DFT in our DFT code. rev-vdW-DF2 made the structures and vibrations, from starts that learned potentials proposed, and r²SCAN+rVV10, optB88-vdW and RPBE are single points on those structures. optB88-vdW is close kin to rev-vdW-DF2, so their agreement shows little, and RPBE has no dispersion, so it binds large fragments too weakly. A star marks what is adsorbed. Each fragment is alone in its cell on a clean face, where a film that grows is crowded and rough. Energies are electronic, with no zero-point energy unless they say so. The slab is Al48Cu24, with its lowest 30 atoms held, in a cell of 1.41 nm² by 22.5 Å, with a dipole correction. Its k-mesh is 2×2 shifted for structures and 3×3 shifted for energies, which are extrapolated from a Gaussian smearing of 0.2 eV. Each energy had a search for lower electronic states. rev-vdW-DF2's also tested for a magnet, and the other methods have spin only where it found one. Wavenumbers are with the slab held still, so by the reduced mass the stretch of a bond to one of its atoms is too low, by up to about half where that atom is much the lighter. Reactants and products are each at their lowest found, and apart, from runs that aren't among those timed here. Atoms count as bonded within 1.22 times the sum of their covalent radii plus 0.1 Å, and hollows of different stacking aren't told apart.", "search": "The learned potential PET-MAD began 18 scans and 40 guesses with the bonds half made, and refined the lowest, which it also tried at 24 other places. Another learned potential climbed from 32 copies of the lowest tops. DFT tried 4 of the lowest paths, and a lower one may exist. Moves between sites and conformers are taken to be faster than the step. One calculator jumped between all these structures, which is the likely cause of any warning on its trajectory's energy.", "known_errors": ["Against 15 barriers of small molecules on Ru, Rh, Ir and NiAl, derived from measurements (three are those of functionals that match molecular beams, one of them RPBE), the mean absolute error was 0.41 eV (46% of the mean size) in rev-vdW-DF2, 0.50 (55%) in r²SCAN+rVV10, 0.35 (39%) in optB88-vdW and 0.16 (18%) in RPBE. On average rev-vdW-DF2 put the 7 from the gas 0.56 eV (77%) too low, the 5 splittings on the surface 0.29 eV (31%) too low and the 3 recombinations 0.28 eV (22%) too high. In rev-vdW-DF2, 29 differences between them of over 0.2 eV (0.87 on average) were 58% off, and 86% had the right sign. So rev-vdW-DF2 missed our pass mark (0.2 eV and 25%, with differences under 50% off and 85% right in sign). RPBE met it. Trends between faces are barely tested. No measured case had a halogen, a precursor or a large ligand, or was on Mo or a silicide.", "A random 162 steps were searched again on PET-MAD alone, about three times as hard and from another seed. In rev-vdW-DF2 its top was over 0.1 eV lower (about 14% of a typical barrier) in 24, and that much higher in 11. Only 10 of the lower ones were converged saddles that lead to the products, and those were at most 0.5 eV lower.", "As a test of the program alone, VASP made r²SCAN+rVV10 single points on the same structures for 1099 steps of smaller fragments without spin. Its barriers differed from our DFT code's by a mean 0.004 eV (0.6% of their mean size), and by at most 0.03."], "outcome": "The top is a saddle that was converged on DFT's forces, with a negative curvature along its mode. DFT relaxations from its two sides gave the structures before and after it. Those could stop at 0.05 eV/Å, so either may be a shelf and no true minimum.", "top_above_the_reactants_eV": {"rev-vdW-DF2": 1.93, "r²SCAN+rVV10": 1.98, "optB88-vdW": 1.93, "RPBE": 2.0, "range": "0.07 eV, 4% of their mean size (0.05 eV without RPBE)"}, "reaction_energy_eV": {"rev-vdW-DF2": 0.31, "r²SCAN+rVV10": 0.26, "optB88-vdW": 0.29, "RPBE": 0.63, "range": "0.37 eV, 99% of their mean size (0.05 eV without RPBE)", "signs": "agree"}, "rates": {"about": "By transition-state theory, at kT/h over the highest in free energy of the top and the two sides, with no tunnelling, diffusion or count of equivalent paths. Where two fragments meet, a constant is per site, and is to be multiplied by both coverages. The adsorbate's atoms vibrate harmonically on a rigid slab, with imaginary modes and those under 50 cm⁻¹ raised to that, which understates the entropy of what is loosely bound.", "°C": [200, 300, 400], "forward": {"rev-vdW-DF2_zero_point_change_to_the_top_eV": -0.21, "rev-vdW-DF2_prefactor_over_the_top_at_300_°C_per_s": "9.8e+12", "log10_rate_constant_per_s": {"rev-vdW-DF2": [-5.3, -2.1, 0.2], "r²SCAN+rVV10": [-5.9, -2.6, -0.2], "optB88-vdW": [-5.4, -2.2, 0.2], "RPBE": [-6.1, -2.7, -0.3], "range": [0.8, 0.6, 0.5], "range_without_RPBE": [0.6, 0.5, 0.4]}}, "backward": {"rev-vdW-DF2_zero_point_change_to_the_top_eV": -0.07, "rev-vdW-DF2_prefactor_over_the_top_at_300_°C_per_s": "2.0e+13", "log10_rate_constant_per_s": {"rev-vdW-DF2": [-3.3, -0.3, 1.8], "r²SCAN+rVV10": [-4.4, -1.2, 1.0], "optB88-vdW": [-3.6, -0.6, 1.6], "RPBE": [-0.7, 1.8, 3.6], "range": [3.7, 3.0, 2.6], "range_without_RPBE": [1.1, 0.9, 0.8]}}}, "in_rev-vdW-DF2": {"apart": {"CH2CCHNH*": "C to 1 Al; C to 1 Al and 1 Cu; N to 1 Al", "CH2CCHN*": "C to 1 Cu (×2); C to 1 Al and 1 Cu; N to 3 Al", "H*": "H to 1 Al and 1 Cu"}, "along_the_path": {"before": {"eV_against_the_top_on_the_structures_mesh": -1.36, "parting_N7–H8_Å": 1.02, "bonded": "C to 1 Cu; C to 1 Al and 1 Cu; N to 1 Al"}, "top": {"eV_against_the_top_on_the_structures_mesh": 0.0, "parting_N7–H8_Å": 1.66, "bonded": "C to 1 Cu; C to 1 Al and 1 Cu; N to 1 Al; H to 1 Al and 1 Cu"}, "after": {"eV_against_the_top_on_the_structures_mesh": -1.52, "parting_N7–H8_Å": 2.84, "bonded": "C to 1 Cu (×2); C to 1 Al and 1 Cu; N to 3 Al; H to 1 Al and 1 Cu"}}, "at_the_top": {"bonds_to_the_slab_Å": {"C1–Cu(s)": [2.19], "C4–Al(s)": [2.0], "C4–Cu(s)": [2.17], "N7–Al(s)": [1.87], "H8–Cu(s)": [1.81], "H8–Al(s)": [1.84]}, "own_bonds_Å": {"C1–H2": 1.09, "C1–H3": 1.1, "C1–C4": 1.4, "C4–C5": 1.47, "C5–H6": 1.11, "C5–N7": 1.29}, "bader_charge_e": -1.87, "bader_charges_e": {"C1": -0.14, "H2": 0.03, "H3": 0.04, "C4": -0.69, "C5": 0.62, "H6": 0.03, "N7": -1.43, "H8": -0.32}, "work_function_eV": {"clean": 4.6, "with_it": 4.37}, "d_band_centre_of_the_bonded_atoms_when_clean_eV": -3.3, "largest_move_of_a_slab_atom_Å": 0.62, "wavenumbers_cm-1": "899i 129 169 205 251 314 370 409 456 588 685 767 844 867 883 928 1147 1264 1323 1453 1474 2862 2994 3086", "structure_Å": "C1 0.00 0.00 1.89; H2 0.93 0.57 1.95; H3 -0.08 -0.83 2.60; C4 -1.14 0.51 1.27; C5 -2.44 -0.09 1.57; H6 -2.46 -0.84 2.39; N7 -3.56 0.20 0.98; H8 -4.70 -0.98 0.77; Cu(s) -0.06 -0.69 -0.19; Al(s) -1.17 1.98 -0.09; Al(s) -4.03 1.08 -0.60; Cu(s) -6.16 -0.76 -0.28; Al(s) -4.62 -2.65 -0.01"}}, "doubts": ["Some of these results are doubtful; see the notes after them."], "notes_on_the_results": {"doubts": ["CH2CCHN* moves an atom of the slab by 0.77 Å, so it doesn't simply lie on the face as that was cut."]}, "run_times": ["a search for a fragment's poses with the learned potential PET-MAD (80 atoms): 651 s on 16 vCPUs (Intel Xeon).", "a search for a step's saddles with the learned potential PET-MAD (80 atoms): 721 s on 16 vCPUs (AMD EPYC).", "rev-vdW-DF2 search for a saddle and its ends in our DFT code, with the learned potential PET-MAD choosing the steps, 2 runs (80 atoms): 508 to 1,091 s each on 16 vCPUs (AMD EPYC, Intel Xeon).", "rev-vdW-DF2 relaxation of a slab in our DFT code (72 atoms): 53 s on 16 vCPUs (Intel Xeon).", "rev-vdW-DF2 single point on a slab in our DFT code, with a search for lower electronic states, 3 runs (72 to 80 atoms): 18 to 276 s each on 16 vCPUs (AMD EPYC, Intel Xeon).", "r²SCAN+rVV10 single point on a slab in our DFT code, with a search for lower electronic states, 2 runs (72 to 80 atoms): 152 to 278 s each on 16 vCPUs (Intel Xeon).", "optB88-vdW single point on a slab in our DFT code, with a search for lower electronic states, 2 runs (72 to 80 atoms): 28 to 118 s each on 16 vCPUs (AMD EPYC, Intel Xeon).", "RPBE single point on a slab in our DFT code, with a search for lower electronic states, 2 runs (72 to 80 atoms): 21 to 61 s each on 16 vCPUs (AMD EPYC, Intel Xeon).", "searches for saddles and their ends with a learned potential, and not DFT (80 atoms): 23 s on one shared H100.", "rev-vdW-DF2 force constants of an adsorbate by finite differences in our DFT code, 2 runs (80 atoms): 346 to 530 s each on 16 vCPUs (Intel Xeon)."]}